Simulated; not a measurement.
{"formula": "Ta2V4Co3C3", "space_group": "C2/c", "property": "electric field gradients and quadrupole couplings", "method": {"name": "r²SCAN", "program": "dft", "known_error": "In our tests on 74 crystals, none a known magnet or with a U, 83 quadrupole couplings lay typically 10% from the measured ones, but small ones can be far off, and in four salts with nearly degenerate d orbitals Fe's Mössbauer splittings were mostly 1.6 to 3 times too large."}, "notes": ["The gradients are for atoms at rest. Vzz is the tensor's principal value of largest size. A coupling is the size of eQVzz/h, for the isotope's tabulated quadrupole moment Q (Stone, IAEA, INDC(NDS)-0833, 2021). A site's number counts its element's sites in the structure's order.", "Spin–orbit coupling is left out, which can move the gradients at and beside Ta. In our tests it moved some heavy elements' by next to nothing, and Bi's in Bi₂Se₃ by over half.", "The gradients are those of the magnetic state, whose order, uneven filling of the orbitals or slight distortion can give a site a gradient or an asymmetry that the structure's symmetry forbids. Where it makes a site's atoms differ, the largest is given. An NQR line leaves out the hyperfine field of that order, which would split it.", "The remaining notes are on the crystal's structure and ground state.", "r²SCAN puts the magnetic metals Cr, Fe and Co too low in energy beside many of their compounds, so one that has been made can seem unstable, most of all where that element is among its competing phases.", "r²SCAN can give a metal moments that are too large, or that the real one lacks, and can choose the wrong order."], "caution": "Some of these results are doubtful; see the notes after them.", "structure": {"cell": {"a": 8.816, "b": 5.007, "c": 12.735, "beta": 103.53}, "sites": [["Ta", "8f", 0.0427, 0.0823, 0.8811], ["V", "8f", 0.1108, 0.4107, 0.0856], ["V", "8f", 0.2233, 0.4179, 0.4143], ["Co", "4e", 0, 0.4235, 0.25], ["Co", "8f", 0.2475, 0.1599, 0.2505], ["C", "4c", 0.25, 0.25, 0], ["C", "8f", 0.0827, 0.2472, 0.5004]], "relaxed_in": "r²SCAN", "starting_structure": "a calculated one from the Open Quantum Materials Database"}, "values": {"sites": {"Ta": {"Vzz_1e21_V_per_m2": 8.41, "asymmetry": 0.3, "isotope": "181Ta", "quadrupole_coupling_size_MHz": 644, "highest_NQR_line_MHz": 137}, "V1": {"Vzz_1e21_V_per_m2": -1.91, "asymmetry": 0.38, "Vzz_axis": "at 71° to its shortest bond (to C)", "isotope": "51V", "quadrupole_coupling_size_MHz": 2.4, "highest_NQR_line_MHz": 0.507}, "V2": {"Vzz_1e21_V_per_m2": -1.67, "asymmetry": 0.41, "Vzz_axis": "at 66° to its shortest bond (to C)", "isotope": "51V", "quadrupole_coupling_size_MHz": 2.1, "highest_NQR_line_MHz": 0.441}, "Co1": {"Vzz_1e21_V_per_m2": -3.68, "asymmetry": 0.75, "isotope": "59Co", "quadrupole_coupling_size_MHz": 37.4, "highest_NQR_line_MHz": 7.52}, "Co2": {"Vzz_1e21_V_per_m2": 3.76, "asymmetry": 0.83, "isotope": "59Co", "quadrupole_coupling_size_MHz": 38.1, "highest_NQR_line_MHz": 7.57}, "C1": {"Vzz_1e21_V_per_m2": 0.89, "asymmetry": 0.33}, "C2": {"Vzz_1e21_V_per_m2": -0.54, "asymmetry": 0.86}}}, "ground_state": {"method": "r²SCAN", "program": "dft", "energy_above_hull_meV_per_atom": 54, "magnetic_order": "ferrimagnetic"}, "notes_on_the_results": {"notes": ["By Löwdin's projections, V1's d orbitals hold 3.93 electrons, and dxy + dx²−y² − (dxz + dyz)/2 − dz² is −0.09, with z along the axis of Vzz; V2's d orbitals hold 3.93 electrons, and dxy + dx²−y² − (dxz + dyz)/2 − dz² is −0.07, with z along the axis of Vzz. These counts move charge from anions to cations, so they compare only between sites with like neighbours, and to about 0.03 electron. A positive imbalance makes Vzz more positive, but uneven p orbitals, which aren't counted, often outweigh it.", "At Ta, Co1, Co2, C1 and C2, a coarser mesh of k-points may change the gradient by up to a quarter, or by 0.04 × 10²¹ V/m² where it is small.", "Where the asymmetry is near 1, Vzz's sign and axis say little."]}, "run_times": {"this_property": ["r²SCAN single point with electric field gradients, 2 runs (24 atoms, spin-polarised): 3.1 min (363 k-points) and 6.7 min (735 k-points) on 16 vCPUs (Intel Xeon).", "r²SCAN single point (24 atoms, 363 k-points, spin-polarised): 4.2 min on 16 vCPUs (Intel Xeon).", "Together these used 3.7 vCPU-hours."]}}